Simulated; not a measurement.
{"material": "amorphous W₅₈Ta₃₇Y₅", "nominal_atomic_percent": {"Ta": 37.0, "W": 58.0, "Y": 5.0}, "how_its_cells_were_made": "The learned potential PET-MAD-S 1.6 cooled 6 melts of about 100 atoms (starting temperature 3000 to 3500 K) at 25 to 210 K/ps, with its pressure corrected to DFT's, to 45% of their starting temperature, and then to 300 K in a few ps. VASP, in r²SCAN at one k-point, without spin, then relaxed each glass's atoms and volume at 0 K. So fast a quench leaves more disorder than a real glass has, and the composition may really crystallise or unmix.", "cell": "Number 5 of 6. One cell's values scatter about the glass's.", "atoms_in_the_cell": {"Ta": 37, "W": 58, "Y": 5}, "structure": {"method": "A learned potential's quench, relaxed in r²SCAN by VASP.", "cubic_cell_side_angstrom": 12.121, "positions_angstrom": {"Ta": [[4.44, 11.12, 6.18], [3.66, 6.14, 4.26], [2.82, 7.96, 0.0], [0.63, 9.84, 0.7], [0.88, 11.47, 3.24], [2.7, 3.18, 0.18], [6.71, 6.41, 8.92], [1.66, 7.05, 6.67], [10.65, 6.26, 3.0], [11.34, 9.28, 3.43], [4.06, 3.68, 2.78], [6.39, 9.2, 4.58], [6.4, 6.33, 5.94], [7.06, 10.91, 7.19], [3.27, 5.9, 1.44], [4.64, 2.55, 10.55], [7.27, 1.68, 11.84], [8.04, 7.61, 11.27], [10.19, 2.67, 6.48], [9.95, 8.38, 1.07], [5.75, 3.89, 5.11], [8.26, 5.67, 1.53], [7.01, 3.17, 2.56], [10.07, 0.72, 11.63], [7.29, 9.47, 9.57], [10.18, 10.11, 10.67], [6.6, 1.64, 8.95], [11.77, 2.9, 11.47], [3.03, 9.25, 7.81], [2.34, 0.53, 5.48], [11.39, 1.61, 1.95], [11.63, 11.64, 6.2], [8.55, 4.99, 4.81], [5.62, 11.75, 11.22], [4.15, 5.35, 10.47], [9.38, 5.39, 8.04], [5.68, 6.7, 0.13]], "W": [[1.56, 9.86, 5.5], [7.59, 3.59, 7.29], [9.15, 10.23, 5.42], [4.1, 6.42, 7.55], [9.25, 2.67, 9.6], [4.81, 11.34, 8.77], [4.62, 8.42, 2.39], [3.11, 0.4, 10.77], [9.77, 7.88, 9.18], [11.61, 3.71, 8.87], [1.5, 2.16, 9.78], [8.36, 11.96, 9.71], [8.54, 0.83, 2.04], [5.5, 9.33, 12.03], [0.47, 11.45, 10.53], [8.13, 8.13, 6.91], [5.62, 4.08, 0.55], [9.27, 3.19, 0.6], [5.09, 1.38, 3.92], [3.79, 8.52, 5.2], [6.03, 11.13, 1.97], [8.63, 7.71, 3.96], [5.08, 3.96, 8.09], [4.65, 1.33, 1.21], [3.54, 1.67, 8.01], [1.32, 0.66, 0.52], [8.69, 0.74, 7.02], [1.29, 5.22, 11.07], [7.03, 11.84, 4.58], [9.98, 3.35, 3.38], [1.83, 11.76, 8.07], [5.72, 1.47, 6.46], [8.03, 10.68, 0.17], [3.28, 10.8, 1.07], [10.04, 0.33, 4.12], [11.05, 0.69, 8.83], [2.2, 7.24, 9.42], [7.16, 8.36, 1.8], [2.32, 4.39, 8.53], [6.06, 5.95, 3.04], [2.33, 1.51, 2.83], [7.19, 4.21, 10.5], [0.23, 9.59, 8.53], [4.73, 8.14, 9.82], [8.57, 10.29, 2.92], [5.63, 8.69, 7.34], [0.13, 8.13, 10.79], [3.86, 11.01, 3.59], [7.96, 2.16, 4.77], [0.43, 7.11, 1.26], [10.62, 11.17, 1.47], [1.02, 6.96, 4.02], [0.81, 2.06, 7.15], [2.14, 8.85, 2.79], [9.71, 10.27, 7.92], [2.75, 9.95, 10.47], [11.96, 6.35, 8.74], [0.18, 1.94, 4.54]], "Y": [[10.32, 5.56, 11.27], [0.74, 4.25, 2.3], [10.96, 7.94, 6.18], [11.87, 4.84, 5.79], [2.78, 3.6, 5.58]]}}, "density": {"method": "The volume that VASP's r²SCAN gave after the learned potential's quench.", "known_error": "Against 31 measured amorphous metals it was 3% high on average, and its root-mean-square error in a change was 9%.", "g_per_cm3": 16.6}, "resistivity": {"method": "Calculated by the Kubo–Greenwood formula, in r²SCAN without spin, by our plane-wave PAW DFT code, at 500 eV on a shifted 3×3×3 mesh. The formula's delta function is broadened to a half-width of 0.1 eV at 1/e of its height. The conductivity is averaged over the axes. The structure is VASP's relaxed one, with no thermal motion, so the temperature enters only by the Fermi function. Spin–orbit coupling, localisation beyond the cell, and a real sample's impurities, voids and surfaces are left out.", "known_error": "It narrowly missed our bar on 93 measured amorphous metals with under 40% of Mn, Fe and Co. It was about 10% low on average, and the root-mean-square error of the logarithm was 26% (32% among films), against 53% for one constant. By a split made afterwards, the 71 that are based on transition metals give 21% against 28%, with 83% of clearly different pairs in the right order, where our bar is 85%. All ten that measure over 300 µΩ cm came out at 0.4 to 0.7 of that. Only one of the 93 held nitrogen, and none was a boride or phosphide of an early transition metal.", "at_300_k_microohm_cm": 139.0, "at_other_broadenings_microohm_cm": {"0.05 eV": 132.0, "0.2 eV": 140.0, "0.4 eV": 141.0}, "notes_on_the_results": {"cautions": ["Among the checked alloys that were calculated at 100 to 200 µΩ cm, one constant did as well as this method (22%), so a small difference from another such alloy may not be real."]}}, "density_of_states": {"method": "Our sums over the same levels, in r²SCAN without spin, by our plane-wave PAW DFT code, each broadened by exp(−x²/s²) with s = 0.15 eV, and counting both spins.", "known_error": "It wasn't checked against measurements. A measured Sommerfeld coefficient is larger than the bare one, by the electrons' coupling to vibrations and spins.", "at_the_fermi_level_per_ev_and_atom": 0.78}, "run_times": ["r²SCAN ground state and Kubo–Greenwood sums in our DFT code (100 atoms): 411 s on 16 vCPUs (AMD EPYC)."]}